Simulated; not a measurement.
{"formula": "CaEu3V4O12", "space_group": "Pm", "property": "Mössbauer parameters", "of": {"nucleus": "151Eu"}, "method": {"name": "r²SCAN", "program": "dft", "known_error": "In our tests its isomer shifts missed 26 measured ones by 1.3 mm/s on average, of a range of 14."}, "notes": ["The parameters are for atoms at rest. Velocities are for the γ ray of 21.54 keV. They are calculated without the U, on the structure and in the magnetic order that r²SCAN+U gave. The coupling is eQVzz, for the ground level's tabulated quadrupole moment Q of +903 mb (Stone, IAEA, INDC(NDS)-0833, 2021). A site's number counts its element's sites in the structure's order.", "The isomer shift is against EuF₃, from the density at the nucleus by a straight line that is fitted to the measured shifts of 26 sites. It spreads the shifts of Eu(II) about half as widely again as they are measured. For Eu(III) it has held only in oxides and a fluoride. Beside Cl and Br, r²SCAN left that ion partly divalent, and its shift 4 mm/s too low. We haven't compared this nucleus's calculated couplings with measured ones.", "Spin–orbit coupling is left out, which can move the gradients at and beside Eu. In our tests it moved some heavy elements' by next to nothing, and Bi's in Bi₂Se₃ by over half.", "The gradients are those of the magnetic state, whose order, uneven filling of the orbitals or slight distortion can give a site a gradient or an asymmetry that the structure's symmetry forbids.", "In a metal, Eu that is really trivalent or of intermediate valence can come out too nearly divalent, with a shift that is several mm/s too low.", "The remaining notes are on the crystal's structure and ground state.", "r²SCAN can make the volume of a compound of divalent Eu 5% too small. It also binds trivalent Eu too weakly, by about 0.6 eV for each Eu atom beyond its usual error, in our test against measurement.", "r²SCAN+U can choose the wrong magnetic order, or give one to a crystal that really has none."], "caution": "The crystal's structure or ground state is in some doubt; see the notes after the results.", "values": {"sites": {"Eu1": {"isomer_shift_mm_per_s": -6.7, "quadrupole_coupling_mm_per_s": null}, "Eu2": {"isomer_shift_mm_per_s": -6.5, "quadrupole_coupling_mm_per_s": null}, "Eu3": {"isomer_shift_mm_per_s": -6.8, "quadrupole_coupling_mm_per_s": null}}, "mean_isomer_shift_mm_per_s": -6.7}, "structure": {"cell": {"a": 5.399, "b": 7.746, "c": 5.396, "beta": 90.28}, "sites": [["Ca", "1a", -0.0045, 0, -0.0043], ["Eu", "1a", 0.4897, 0, 0.4897], ["Eu", "1b", 0.4973, 0.5, 0.4338], ["Eu", "1b", 0.9887, 0.5, 0.9349], ["V", "2c", 0.4921, 0.2474, 0.9626], ["V", "2c", 0.993, 0.2475, 0.4625], ["O", "1a", 0.5603, 0, 0.954], ["O", "1a", 0.929, 0, 0.4391], ["O", "1b", 0.0559, 0.5, 0.4782], ["O", "1b", 0.4313, 0.5, 0.9682], ["O", "2c", 0.1956, 0.2143, 0.7403], ["O", "2c", 0.283, 0.2213, 0.2449], ["O", "2c", 0.7009, 0.2797, 0.6787], ["O", "2c", 0.7853, 0.2838, 0.1864]], "relaxed_in": "r²SCAN+U (U = 1 eV on V)", "starting_structure": "a guess, made by putting other elements into another crystal's structure, and relaxing or resizing it with learned potentials"}, "ground_state": {"method": "r²SCAN+U", "program": "dft", "energy_above_hull_meV_per_atom": 0, "magnetic_order": "ferrimagnetic", "kind_of_order_is_decided_in_this_method": false}, "notes_on_the_results": {"notes": ["At Eu1 the calculation gives a quadrupole coupling eQVzz of −11.12 mm/s, from Vzz = −8.85 at 44° to its shortest bond (to O) and η = 0.52, with Vzz in 10²¹ V/m².", "At Eu2 the calculation gives a quadrupole coupling eQVzz of −11.20 mm/s, from Vzz = −8.91 at 44° to its shortest bond (to O) and η = 0.62, with Vzz in 10²¹ V/m².", "At Eu3 the calculation gives a quadrupole coupling eQVzz of −15.16 mm/s, from Vzz = −12.1 at 49° to its shortest bond (to O) and η = 0.39, with Vzz in 10²¹ V/m².", "No quadrupole coupling is given as a value, since the f shell isn't half full, and this calculation can't be relied on for which of its orbitals are filled.", "No hyperfine field is given, since in our tests at Eu and Gd its contact part was 3 to 8 times the whole measured field.", "The remaining notes are on the crystal's structure and ground state.", "Its Eu has a moment of about 6 μB, which marks it as trivalent, or nearly so. The real trivalent ion has no moment in its ground state, since its orbital moment, which is left out here, cancels its spin. r²SCAN+U also puts its one empty majority-spin 4f level at or just above the Fermi level, which closes any real gap or makes it far too narrow.", "The magnetic order is undecided, since the lowest states are too close to rank with confidence.", "The electrons with a U may settle in several states, and this is the lowest that a search found in this cell.", "r²SCAN puts europium's filled 4f states too high, which often closes a gap, and then makes its magnetic order unreliable. In that functional the crystal's electrons nearly fill whole bands, so the real one may well be a semiconductor."]}, "run_times": {"this_property": ["r²SCAN single point, 2 runs (20 atoms, spin-polarised): 67 s (36 k-points) and 19 min (392 k-points) on 16 vCPUs.", "r²SCAN single point with electric field gradients (20 atoms, 810 k-points, spin-polarised): 49 min on 32 vCPUs (Intel Xeon).", "r²SCAN single point with electric field gradients (20 atoms, 392 k-points, spin-polarised): 20 min on 16 vCPUs (Intel Xeon).", "Together these used 37 vCPU-hours."]}}